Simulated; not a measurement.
{"reaction": "[Zn(HO₂)₂(H₂O)₃] + HO₂⁻ ⇌ [Zn(HO₂)₃(H₂O)₂]⁻ + H₂O", "what": "Binding of HO₂⁻, to give Zn(II) with 3 × peroxide, at a net charge of −1", "ligand": {"name": "peroxide", "as_a_neutral_molecule": "H₂O₂", "SMILES_without_its_movable_protons,_and_with_its_donors_numbered": "[O-:1][O-:2]"}, "about": "An equilibrium in water at 25 °C and infinite dilution, of the sort that decides what wet etches, cleans and polishes dissolve and keep in solution. A complex here has one central atom, and is given in its lowest form found, with whatever number of bound waters that has. Ions and ligands are crossed to fill series, so many of these species would really precipitate, polymerise or react further, or form too slowly to be seen, and none of that is considered.", "series": ["Binding of HO₂⁻, to give M(II) with 3 × peroxide, at a net charge of −1", "Binding of L, with a charge of −1, to give Zn(II) with 3 × L, at a net charge of −1", "Binding of HO₂⁻, to give Zn(II) with n × peroxide, at a net charge of +2 − n"], "method": {"solvent": "There are two models of the water, both inside a continuum. The fuller one gives each solute 12 explicit outer waters, beyond any that are bound to its centre. The other has no outer waters. The continuum has no hydrogen bonds, and hydrates small or highly charged ions too weakly, so without outer waters a reaction that neutralises charge is often too favourable by many powers of ten.", "structures": "The learned potential OrbMol-v2, with a cheap continuum and corrections from DFT, searched the number of bound waters, the donors, the protons' places, the shape and the conformation. The lowest forms were then relaxed in B3LYP-D4 by PySCF, in C-PCM water with SMD's radii, with def2-SVP on H to F, def2-TZVP on heavier atoms (less the main groups' f functions), and diffuse functions on N, chalcogens and halogens. They were ranked by their free energy in ωB97M-V, the main method, less 8 kJ/mol for each bound water, which is our estimate of its gain from outer waters. The lowest was given outer waters, as were any close second and any likely form with one or two more bound waters, which may last only among outer ones. The lowest of those was then taken, by that method and the potential's vibrations, or by DFT's own where those were in doubt. It's used in every method. The model with no outer waters uses the form from which that cluster was begun, which needn't be its own lowest. Except under its clusters, a species is described below as it is with no outer waters.", "outer_waters": "The learned potential searched about 250 arrangements of the outer waters on that form, and B3LYP-D4 relaxed the whole of the likeliest cluster in which the solute keeps its protons and ligands. Its vibrations are from one-sided differences of DFT's forces, less the potential's estimate of their anharmonic error. A solute X has the chemical potential of X(H₂O)₁₂, less that of (H₂O)₁₂ at a twelfth of the liquid's concentration. One minimum so stands for the liquid's many arrangements. Bound waters may come off as it relaxes, which leaves more than 12 outer ones, and those further ones are subtracted at water's own chemical potential. The solute's conformation isn't searched again among the waters, so it may keep an inner hydrogen bond that they would really open. A free ligand, or an ion with only water's ligands, usually has the mean of two or three independent searches. Any CCSD(T) value with outer waters is ωB97M-V's, plus what CCSD(T) changes in the reaction without them, in which each proton is for this counted as H₃O⁺ less H₂O. There is none if a species has another form among the waters.", "free_energies": "All methods share the terms for nuclear motion: a rigid rotor with B3LYP-D4's unscaled harmonic vibrations, from differences of its forces, with Grimme's free-rotor entropy for modes under about 100 cm⁻¹. Small imaginary wavenumbers, which waters' nearly free turns often give, count as real. The terms include the spin's multiplicity and the symmetry number, which for a complex and its clusters is that of its donors on the nearest ideal polyhedron, halved if it's chiral and its ligand isn't. A linear complex has the whole molecule's, if that is larger. Other forms, conformers and orbital degeneracy aren't counted. Solutes are at 1 mol/L, and water is the pure liquid.", "energies": "Final energies are single points by PySCF, in the def2-TZVPD basis with density fitting, in SMD's continuum of water at 25 °C, with SMD18's radii for Br and I and at least 2 Å for each metal. Elements past Kr have def2's scalar-relativistic core potentials, and there is no other relativity, no spin–orbit coupling and no counterpoise correction. The second continuum is C-PCM, with 1.2 times the van der Waals radii (1.32 Å for H, and at least 2.4 Å for metals) and no surface tensions. The values in a vacuum are on the same structures. There most ions with two or more negative charges don't bind their last electrons, which only the basis holds in. CCSD(T) is a composite estimate of its basis limit in a vacuum, with ωB97M-V's solvation energy added: Hartree–Fock in quadruple zeta, MP2's correlation extrapolated from triple and quadruple zeta (both by PySCF), and Psi4's DLPNO-CCSD(T) less its local MP2 in triple zeta, with its normal cut-offs, but for a tight one on pairs and looser ones on triples. The bases are jun-cc-pV(n+d)Z for H, B to F and Al to Cl, cc-pwCVnZ for the d block, and aug-cc-pwCVnZ less its highest diffuse shell for the heavier p block, with core potentials from Cu on. The d block's outer cores and the heavier p block's d shells are correlated, and other cores are frozen. On 14 small reactions of ours, the local approximation was 0.014 eV (0.6% of their mean size) from canonical CCSD(T) on average, and at most 0.04 eV (3%), and bound every complex a little too weakly.", "water": "With outer waters, a water molecule's chemical potential is the step from (H₂O)₁₂ to (H₂O)₁₃, by the means of about 16 searches of each. Without them, it's that of one molecule in the continuum, at 55.34 mol/L.", "properties": "Charges, spins and Wiberg's bond orders are of ωB97M-V's orbitals in SMD, in intrinsic atomic orbitals that are built on the free atoms' Hartree–Fock orbitals. The frontier levels are that calculation's too, where the lowest empty one is often a diffuse state, and the dipole is about the centre of mass.", "tests": "Of 464 species that were searched again with twice the starts, 13 came out over 14 kJ/mol lower with outer waters, which is 2.5 powers of ten in a constant, and 13 as much higher. The largest fall was 25 kJ/mol. Of 925 searches of outer waters on ions that had several, 1 ended over 25 kJ/mol above their middle one, or the lower of two. Such a stray is left out, but wouldn't be noticed in a complex with a ligand, which nearly always has only one. In 189 reactions with no outer waters, ωB97M-V/def2-QZVPPD was 2.9 kJ/mol from the main method on average (4.2% of their free energies' mean size). In 189 reactions with no outer waters, ωB97M-V by Psi4 was 0.9 kJ/mol from the main method on average (1.3% of their free energies' mean size).", "runs": "The runs below include those on rival forms, whose warnings needn't apply to the forms that are used."}, "results": [{"model": "with 12 outer waters", "equation": "[Zn(HO₂)₂(H₂O)₃] + HO₂⁻ ⇌ [Zn(HO₂)₃(H₂O)₂]⁻ + H₂O", "known_error": "Against 553 binding constants that were measured, or follow from measured constants, ωB97M-V's values with 12 outer waters were 2.5 powers of ten off on average (50% of their mean size), with a mean error of +1.8. The other methods' average misses were: PBE0-D3(BJ) 3.3, r²SCAN-D4 2.9, CCSD(T) 2.5 (on 131). Between like-charged cases that differ only in the ion or the ligand, the 2741 changes were off by 67% of their measured mean size, and 92% of the 1754 of a power of ten or more had the right sign. Within one oxidation state, the 2708 changes were off by 67% of their measured mean size, and 92% of the 1736 of a power of ten or more had the right sign. The check of ωB97M-V, whose marks were 2 powers of ten, 50% and 85%, was missed. For the 172 with a ligand that we class, like this one, as binding by two donors, the mean error was +2.3, with a standard deviation of 1.8. For the 16 with this case's charges, the mean error was −0.1, with a standard deviation of 2.0. For the 45 with this ion, the mean error was +2.7, with a standard deviation of 2.1. Too few have this ligand to give an error for those.", "scatter": "Independent searches of one solute's outer waters scatter by about 6 kJ/mol, which here is a standard deviation of about 1.5 in the value.", "log₁₀ K of binding": {"ωB97M-V": -1.0, "PBE0-D3(BJ)": -0.9, "r²SCAN-D4": -1.7, "CCSD(T)": -0.6}, "agreement": "The 4 methods agree in sign, and span 1.1, or 110% of ωB97M-V's value. They share the structures and the model of the water, whose errors aren't in that spread."}, {"model": "with no outer waters", "equation": "[Zn(HO₂)₂(H₂O)₃] + HO₂⁻ ⇌ [Zn(HO₂)₃(H₂O)₂]⁻ + H₂O", "known_error": "Against 553 binding constants that were measured, or follow from measured constants, ωB97M-V's values with no outer waters were 9.3 powers of ten off on average (185% of their mean size), with a mean error of +9.3. The other methods' average misses were: PBE0-D3(BJ) 10.0, r²SCAN-D4 10.1, LC-ωPBE-D3(BJ) 10.4, CCSD(T) 9.1 (on 188). Between like-charged cases that differ only in the ion or the ligand, the 2741 changes were off by 121% of their measured mean size, and 93% of the 1754 of a power of ten or more had the right sign. Within one oxidation state, the 2708 changes were off by 120% of their measured mean size, and 93% of the 1736 of a power of ten or more had the right sign. The check of ωB97M-V, whose marks were 2 powers of ten, 50% and 85%, was missed. For the 172 with a ligand that we class, like this one, as binding by two donors, the mean error was +9.8, with a standard deviation of 4.6. For the 16 with this case's charges, the mean error was +8.7, with a standard deviation of 4.2. For the 45 with this ion, the mean error was +8.0, with a standard deviation of 5.3. Too few have this ligand to give an error for those.", "log₁₀ K of binding": {"ωB97M-V": 7.6, "PBE0-D3(BJ)": 7.7, "r²SCAN-D4": 8.6, "LC-ωPBE-D3(BJ)": 7.4, "CCSD(T)": 7.9}, "agreement": "The 5 methods agree in sign, and span 1.2, or 16% of ωB97M-V's value. They share the structures and the model of the water, whose errors aren't in that spread.", "in_another_continuum": {"ωB97M-V in C-PCM": 11.9}}], "free_energy's_parts_kJ_per_mol": {"ωB97M-V energy in a vacuum": -245.8, "ωB97M-V SMD solvation": 180.5, "B3LYP-D4 nuclear motion, with spin and symmetry": 22.0, "total with no outer waters": -43.3, "ωB97M-V change to the model with outer waters": 48.9, "total with 12 outer waters": 5.6}, "species": [{"species": "[Zn(HO₂)₂(H₂O)₃]", "spin": "singlet", "coordination_number": 5, "shape": "trigonal bipyramidal", "opposite_each_other": ["H₂O and H₂O"], "bonds_to_the_centre": [{"donor": "O of HO₂", "B3LYP-D4_lengths_Å": [1.972, 1.972], "ωB97M-V_bond_orders": [0.21, 0.21]}, {"donor": "H₂O", "B3LYP-D4_lengths_Å": [2.123, 2.198, 2.2], "ωB97M-V_bond_orders": [0.1, 0.09, 0.09]}], "ωB97M-V_charges_e": {"Zn": 1.55, "HO₂, on average": -0.8, "H₂O, on average": 0.02}, "the_ligands'_movable_protons_are_on": {"O": 2}, "most_positive_proton": {"on": "O", "ωB97M-V_charge_e": 0.436, "B3LYP-D4_bond_length_Å": 0.972}, "ωB97M-V_levels_eV": {"highest filled": -9.344, "lowest empty": 0.687}, "ωB97M-V_dipole_D": 10.37, "ωB97M-V_SMD_solvation_energy_kJ_per_mol": -177.2, "CCSD_T1_diagnostic": 0.0137, "B3LYP-D4_zero_point_energy_kJ_per_mol": 279.9, "symmetry_number": 2, "searched": {"relaxations by the learned potential": 528, "constitutions ranked by DFT": 46, "forms that DFT began to relax": 14}, "other_forms": [{"form": "[Zn(HO₂)(H₂O₂)(OH)(H₂O)₂]", "spin": "singlet", "shape": "trigonal bipyramidal", "donors": {"OH of H₂O₂": 1, "O of HO₂": 1, "H₂O": 2, "OH": 1}, "the_ligands'_movable_protons_are_on": {"O, bound to the centre": 1, "O": 2}, "free_energy_above_it_with_no_outer_waters_kJ_per_mol": {"ωB97M-V": -2.8, "PBE0-D3(BJ)": -5.4, "r²SCAN-D4": -3.9, "LC-ωPBE-D3(BJ)": -5.7}}, {"form": "[Zn(HO₂)₂(H₂O)₂]", "spin": "singlet", "shape": "tetrahedral", "donors": {"O of HO₂": 2, "H₂O": 2}, "the_ligands'_movable_protons_are_on": {"O": 2}, "free_energy_above_it_with_no_outer_waters_kJ_per_mol": {"ωB97M-V": 1.4, "PBE0-D3(BJ)": -1.0, "r²SCAN-D4": 5.2, "LC-ωPBE-D3(BJ)": -4.0}}], "forms_compared_with_outer_waters": {"about": "Each is from its own search, and as DFT left it. Their free energies are by ωB97M-V and the learned potential's vibrations, and are unsure by about 10 kJ/mol. ", "forms": [{"form": "[Zn(HO₂)₂(H₂O)₃]", "spin": "singlet", "shape": "trigonal bipyramidal", "donors": {"O of HO₂": 2, "H₂O": 3}, "the_ligands'_movable_protons_are_on": {"O": 2}, "free_energy_kJ_per_mol": 0}, {"form": "[Zn(HO₂)(H₂O₂)(OH)(H₂O)₂]", "spin": "singlet", "shape": "trigonal bipyramidal", "donors": {"OH of H₂O₂": 1, "O of HO₂": 1, "H₂O": 2, "OH": 1}, "the_ligands'_movable_protons_are_on": {"O, bound to the centre": 1, "O": 2}, "free_energy_kJ_per_mol": 6}, {"form": "[Zn(HO₂)(H₂O₂)(OH)(H₂O)₃]", "spin": "singlet", "shape": "octahedral", "donors": {"OH of H₂O₂": 1, "O of HO₂": 1, "H₂O": 3, "OH": 1}, "the_ligands'_movable_protons_are_on": {"O, bound to the centre": 1, "O": 2}, "free_energy_kJ_per_mol": 15}]}, "its_clusters_with_outer_waters": [{"hydrogen_bonds_given_to_the_outer_waters": 7, "hydrogen_bonds_taken_from_them": 7, "ωB97M-V_charge_on_them_e": -0.02, "B3LYP-D4_bonds_to_the_centre_Å": {"O of HO₂": [1.996, 2.045], "H₂O": [2.045, 2.165, 2.167]}, "ωB97M-V_chemical_potential_less_that_with_no_outer_waters_kJ_per_mol": -38.2}]}, {"species": "HO₂⁻", "spin": "singlet", "the_ligands'_movable_protons_are_on": {"O": 1}, "most_positive_proton": {"on": "O", "ωB97M-V_charge_e": 0.394, "B3LYP-D4_bond_length_Å": 0.971}, "ωB97M-V_most_negative_donor's_charge_e": -0.85, "ωB97M-V_levels_eV": {"highest filled": -8.121, "lowest empty": 1.699}, "ωB97M-V_dipole_D": 3.72, "ωB97M-V_SMD_solvation_energy_kJ_per_mol": -365.7, "CCSD_T1_diagnostic": 0.021, "B3LYP-D4_zero_point_energy_kJ_per_mol": 34.9, "symmetry_number": 1, "searched": {"relaxations by the learned potential": 88, "constitutions ranked by DFT": 1, "forms that DFT began to relax": 3}, "its_clusters_with_outer_waters": [{"hydrogen_bonds_given_to_the_outer_waters": 1, "hydrogen_bonds_taken_from_them": 5, "ωB97M-V_charge_on_them_e": -0.4, "ωB97M-V_chemical_potential_less_that_with_no_outer_waters_kJ_per_mol": -34.4}, {"hydrogen_bonds_given_to_the_outer_waters": 1, "hydrogen_bonds_taken_from_them": 5, "ωB97M-V_charge_on_them_e": -0.4, "ωB97M-V_chemical_potential_less_that_with_no_outer_waters_kJ_per_mol": -32.3}, {"hydrogen_bonds_given_to_the_outer_waters": 1, "hydrogen_bonds_taken_from_them": 4, "ωB97M-V_charge_on_them_e": -0.36, "ωB97M-V_chemical_potential_less_that_with_no_outer_waters_kJ_per_mol": -36.6}]}, {"species": "[Zn(HO₂)₃(H₂O)₂]⁻", "spin": "singlet", "coordination_number": 5, "shape": "trigonal bipyramidal", "opposite_each_other": ["H₂O and H₂O"], "bonds_to_the_centre": [{"donor": "O of HO₂", "B3LYP-D4_lengths_Å": [2.002, 2.003, 2.004], "ωB97M-V_bond_orders": [0.18, 0.18, 0.18]}, {"donor": "H₂O", "B3LYP-D4_lengths_Å": [2.229, 2.24], "ωB97M-V_bond_orders": [0.08, 0.08]}], "ωB97M-V_charges_e": {"Zn": 1.54, "HO₂, on average": -0.82, "H₂O, on average": -0.04}, "the_ligands'_movable_protons_are_on": {"O": 3}, "most_positive_proton": {"on": "O", "ωB97M-V_charge_e": 0.42, "B3LYP-D4_bond_length_Å": 0.97}, "ωB97M-V_levels_eV": {"highest filled": -9.004, "lowest empty": 0.729}, "ωB97M-V_dipole_D": 2.03, "ωB97M-V_SMD_solvation_energy_kJ_per_mol": -331.6, "CCSD_T1_diagnostic": 0.0145, "B3LYP-D4_zero_point_energy_kJ_per_mol": 259.4, "symmetry_number": 6, "searched": {"relaxations by the learned potential": 660, "constitutions ranked by DFT": 55, "forms that DFT began to relax": 20}, "other_forms": [{"form": "[Zn(HO₂)(H₂O₂)₂(OH)₂]⁻", "spin": "singlet", "shape": "trigonal bipyramidal", "donors": {"OH of H₂O₂": 2, "O of HO₂": 1, "OH": 2}, "the_ligands'_movable_protons_are_on": {"O, bound to the centre": 2, "O": 3}, "free_energy_above_it_with_no_outer_waters_kJ_per_mol": {"ωB97M-V": -3.3, "PBE0-D3(BJ)": -10.9, "r²SCAN-D4": -8.0, "LC-ωPBE-D3(BJ)": -10.1}}, {"form": "[Zn(HO₂)₂(H₂O₂)(OH)]⁻", "spin": "singlet", "shape": "tetrahedral", "donors": {"O of HO₂": 2, "OH of H₂O₂": 1, "OH": 1}, "the_ligands'_movable_protons_are_on": {"O": 3, "O, bound to the centre": 1}, "free_energy_above_it_with_no_outer_waters_kJ_per_mol": {"ωB97M-V": -6.4, "PBE0-D3(BJ)": -10.1, "r²SCAN-D4": -5.7, "LC-ωPBE-D3(BJ)": -12.9}}], "B3LYP-D4_harmonic_wavenumbers_cm⁻¹": "35 59 62 78 78 116 118 166 176 184 198 232 258 262 267 278 287 331 404 417 420 428 486 568 760 795 796 901 902 904 1276 1276 1283 1579 1592 3395 3463 3507 3739 3739 3740 3805", "B3LYP-D4_atoms_Å": "Zn 0.000 0.000 0.000; O -2.858 -0.385 -0.143; O -1.724 -0.062 -1.017; O 1.560 2.409 0.199; O 0.557 1.663 0.969; O 2.167 -1.631 -0.979; O 1.180 -1.615 0.107; O -1.090 -0.696 1.815; O 1.085 0.689 -1.835; H -3.346 0.456 -0.102; H 2.387 2.207 0.669; H 1.858 -2.363 -1.540; H -1.101 -0.026 2.516; H -1.967 -0.627 1.364; H 1.720 -0.062 -1.786; H 1.507 1.430 -1.344", "forms_compared_with_outer_waters": {"about": "Each is from its own search, and as DFT left it. Their free energies are by ωB97M-V and the learned potential's vibrations, and are unsure by about 10 kJ/mol. ", "forms": [{"form": "[Zn(HO₂)₃(H₂O)₂]⁻", "spin": "singlet", "shape": "trigonal bipyramidal", "donors": {"O of HO₂": 3, "H₂O": 2}, "the_ligands'_movable_protons_are_on": {"O": 3}, "free_energy_kJ_per_mol": 0}, {"form": "[Zn(HO₂)(H₂O₂)₂(OH)₂]⁻", "spin": "singlet", "shape": "trigonal bipyramidal", "donors": {"OH of H₂O₂": 2, "O of HO₂": 1, "OH": 2}, "the_ligands'_movable_protons_are_on": {"O, bound to the centre": 2, "O": 3}, "free_energy_kJ_per_mol": 12}]}, "its_clusters_with_outer_waters": [{"hydrogen_bonds_given_to_the_outer_waters": 4, "hydrogen_bonds_taken_from_them": 7, "ωB97M-V_charge_on_them_e": -0.27, "B3LYP-D4_bonds_to_the_centre_Å": {"O of HO₂": [2.004, 2.007, 2.015], "H₂O": [2.15, 2.274]}, "ωB97M-V_chemical_potential_less_that_with_no_outer_waters_kJ_per_mol": -32.8}], "the_first_cluster's_B3LYP-D4_atoms_Å": "Zn 0.000 0.000 0.000; O -2.842 -0.128 0.391; O -1.890 0.212 -0.665; O 2.279 1.637 -0.733; O 1.206 1.585 0.249; O 1.144 -2.437 -1.063; O 0.721 -1.858 0.211; O -0.728 0.031 2.023; O 0.754 -0.056 -2.144; H -3.452 0.654 0.402; H 3.031 1.204 -0.230; H 0.323 -2.923 -1.356; H -0.601 0.882 2.512; H -1.679 -0.003 1.767; H 1.078 -0.983 -2.006; H 1.512 0.538 -1.943; O -4.422 2.128 0.324; H -4.488 2.555 1.192; H -3.687 2.601 -0.144; O 2.364 2.362 2.540; H 2.481 3.315 2.332; H 1.947 2.008 1.706; O -2.192 2.884 -1.044; H -2.021 1.907 -0.973; H -1.552 3.282 -0.410; O -0.243 3.769 0.770; H 0.339 3.011 0.481; H -0.512 3.498 1.668; O 4.129 0.605 0.893; H 3.868 1.196 1.624; H 3.746 -0.277 1.143; O -2.489 -1.399 -2.686; H -1.967 -1.008 -3.419; H -2.294 -0.790 -1.915; O 2.952 -1.735 1.581; H 3.453 -2.540 1.386; H 2.097 -1.811 1.047; O -1.165 -3.587 -1.825; H -1.077 -4.212 -2.560; H -1.677 -2.814 -2.194; O 2.220 5.028 1.538; H 2.687 4.833 0.692; H 1.295 4.772 1.334; O -0.703 -0.126 -4.476; H -1.015 0.762 -4.707; H -0.122 0.004 -3.690; O -0.264 2.393 3.314; H 0.723 2.421 3.242; H -0.470 2.463 4.258; O 3.253 4.218 -0.917; H 4.215 4.116 -0.971; H 2.903 3.295 -0.881"}], "run_times": ["a search by a learned potential (OrbMol-v2, with a cheap continuum), with single points by B3LYP-D4 in C-PCM water in PySCF, 3 runs (3 to 19 atoms): 18 to 263 s each on 8 vCPUs (AMD EPYC).", "relaxation of the likeliest forms by B3LYP-D4 in C-PCM water, in PySCF, 6 runs (16 to 19 atoms): 169 to 619 s each on 8 vCPUs (AMD EPYC, Intel Xeon).", "a search by a learned potential (OrbMol-v2, with a cheap continuum), with single points and forces by B3LYP-D4 in C-PCM water in PySCF, 2 runs (19 atoms): 290 to 319 s each on 8 vCPUs (AMD EPYC, Intel Xeon).", "relaxation of the likeliest forms by B3LYP-D4 in C-PCM water, in PySCF, 2 runs (3 atoms): 17 to 31 s each on 4 vCPUs (AMD EPYC).", "vibrations by B3LYP-D4 in C-PCM water, in PySCF, 2 runs (3 atoms): 5 to 7 s each on 4 vCPUs (AMD EPYC).", "def2-TZVPD single points in PySCF, in four functionals in SMD water, and in ωB97M-V also in C-PCM and a vacuum, 14 runs (3 to 19 atoms): 11 to 504 s each on 4 vCPUs (AMD EPYC, Intel Xeon).", "vibrations by B3LYP-D4 in C-PCM water, in PySCF, 6 runs (13 to 16 atoms): 138 to 261 s each on 16 vCPUs (AMD EPYC, Intel Xeon).", "a search for forms with more bound waters by a learned potential (OrbMol-v2, with a cheap continuum), with single points by B3LYP-D4 in C-PCM water in PySCF, 2 runs (19 atoms): 52 to 62 s each on 8 vCPUs (AMD EPYC).", "a search of outer waters by a learned potential (OrbMol-v2, with a cheap continuum), 8 runs (39 to 55 atoms): 526 to 1,419 s each on 32 vCPUs (AMD EPYC, Intel Xeon).", "relaxation with outer waters by B3LYP-D4 in C-PCM water, in PySCF, 8 runs (39 to 55 atoms): 289 to 942 s each on 16 vCPUs (AMD EPYC, Intel Xeon).", "def2-TZVPD single points in PySCF, in three functionals in SMD water, 4 runs (52 atoms): 939 to 1,222 s each on 16 vCPUs (AMD EPYC).", "def2-TZVPD single points in PySCF, in three functionals in SMD water (55 atoms): 821 s on 32 vCPUs (Intel Xeon).", "vibrations with outer waters by B3LYP-D4 in C-PCM water, in PySCF, 7 runs (39 to 52 atoms): 663 to 2,735 s each on 32 vCPUs (AMD EPYC, Intel Xeon).", "def2-TZVPD single points in PySCF, in three functionals in SMD water, 3 runs (39 atoms): 1,070 to 1,214 s each on 8 vCPUs (AMD EPYC).", "a search by a learned potential (OrbMol-v2, with a cheap continuum), with single points by B3LYP-D4 in C-PCM water in PySCF (19 atoms): 172 s on 16 vCPUs (AMD EPYC).", "a search by a learned potential (OrbMol-v2, with a cheap continuum), with single points and forces by B3LYP-D4 in C-PCM water in PySCF, 2 runs (19 atoms): 219 to 327 s each on 16 vCPUs (AMD EPYC)."]}